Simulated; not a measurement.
{"formula": "K2ScSi4O10F", "space_group": "I4/m", "property": "spin–orbit splittings at the band edges", "method": {"name": "r²SCAN with spin–orbit coupling", "program": "dft", "known_error": "In our tests on 11 semiconductors with no atom heavier than tellurium, r²SCAN's split-off energies were typically 5% under the measured ones (in Carrier and Wei, arXiv:cond-mat/0403409), while its gaps are usually too narrow, and its spin splittings have had only one test against measurement (Sakano et al., arXiv:1205.3005)."}, "notes": ["The bands, and so the gap, were made self-consistent with spin–orbit coupling, with no atom moved.", "The crystal has an inversion, which with time reversal keeps every level twofold, so no band's spins are split.", "Coordinates of k are in the reciprocal axes of the conventional cell.", "The remaining notes are on the crystal's structure and ground state.", "The gap in r²SCAN is typically 20 to 30% too narrow, by our tests."], "values": {"r²SCAN_gap_without_the_coupling_eV": 5.42, "r²SCAN_gap_with_the_coupling_eV": 5.42, "valence_top_at": "zone-boundary point k = (1, 0, 0)", "conduction_bottom_at": "Γ", "valence_spin_splitting_meV": 0, "valence_spin_splitting_coefficient_α_eV_Å": 0, "conduction_spin_splitting_meV": 0, "conduction_spin_splitting_coefficient_α_eV_Å": 0}, "structure": {"cell": {"a": 11.221, "c": 8.169}, "sites": [["K", "8h", 0.1832, 0.1819, 0], ["Sc", "4e", 0, 0, 0.2551], ["Si", "16i", 0.0112, 0.6863, 0.3084], ["O", "8h", 0.183, 0.4466, 0], ["O", "16i", 0.0014, 0.1842, 0.2348], ["O", "16i", 0.1138, 0.6149, 0.2048], ["F", "2a", 0, 0, 0], ["F", "2b", 0, 0, 0.5]], "relaxed_in": "r²SCAN", "starting_structure": "a measured one from the Crystallography Open Database"}, "ground_state": {"method": "r²SCAN", "program": "dft", "energy_above_hull_meV_per_atom": 0, "magnetic_order": "none"}, "notes_on_the_results": {"notes": ["Without the coupling, neither edge is a threefold level that lies clear of the other bands, so no split-off energy is given."]}, "run_times": {"this_property": ["r²SCAN+SOC single point with band energies (36 atoms, 3×3×3 k-mesh, with a search for the band edges over many further k-points): 20 s on 16 vCPUs (AMD EPYC)."]}}